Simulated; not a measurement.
{"formula": "C22H24N4O4Zn", "space_group": "P-1", "property": "Bader charges", "method": {"name": "r²SCAN+rVV10, with Bader's analysis of the density", "program": "our DFT code", "known_error": "In our tests on over 100 crystals, our DFT code's and VASP's mean charges of an element differed by 0.01 e in the median, and by about 0.3 e at most, in perchlorates, where our DFT code's match a calculation with all the electrons."}, "notes": ["Sites are numbered by element in the order of the structure's list, and are given only where an element's atoms differ by 0.05 e or more.", "A Bader charge is not an oxidation state: in a salt it's usually smaller, and in an alloy it also counts how the atoms share the space.", "Our own script averages the atoms' charges, and gives any maximum of the density on a bond between two like atoms of a non-metal or metalloid to those atoms.", "The remaining notes are on the crystal's structure and ground state.", "The gap in r²SCAN+rVV10 is typically 20 to 30% too narrow, by our tests."], "values": {"mean_charges_e": {"N": -1.07, "H": 0.06, "Zn": 1.4, "C": 0.29, "O": -1.24}, "charges_of_unlike_sites_e": {"N1": -0.83, "N2": -1.31, "H1": 0.03, "H2": 0.11, "H3": 0.03, "H4": 0.01, "H5": 0.02, "H6": 0.05, "H7": 0.08, "H8": 0.11, "H9": 0.06, "H10": 0.07, "H11": 0.03, "H12": 0.12, "C1": -0.09, "C2": 0.84, "C3": 0.85, "C4": 0.68, "C5": -0.05, "C6": 0.54, "C7": -0.05, "C8": 0.0, "C9": -0.02, "C10": -0.04, "C11": 0.56}, "mean_basin_volumes_Å3": {"N": 14.6, "H": 6.7, "Zn": 8.9, "C": 10.2, "O": 14.9}}, "structure": {"cell": {"a": 6.21, "b": 9.044, "c": 10.099, "alpha": 86.32, "beta": 70.27, "gamma": 87.69}, "sites": [["N", "2i", 0.0613, 0.5457, 0.443], ["N", "2i", 0.2826, 0.1242, 0.8405], ["H", "2i", 0.0217, 0.3844, 0.2403], ["H", "2i", 0.1126, 0.1223, 0.6976], ["H", "2i", 0.2138, 0.0746, 0.3872], ["H", "2i", 0.2437, 0.2703, 0.3548], ["H", "2i", 0.224, 0.4714, 0.8382], ["H", "2i", 0.2478, 0.5165, 1.0012], ["H", "2i", 0.2711, 0.573, 0.5603], ["H", "2i", 0.2275, 0.7055, 0.1987], ["H", "2i", 0.4464, 0.145, 0.2459], ["H", "2i", 0.3962, 0.2796, 0.5138], ["H", "2i", 0.4569, 0.5768, 0.8433], ["H", "2i", 0.4796, 0.1365, 0.9685], ["Zn", "1a", 0, 0, 0], ["C", "2i", -0.0045, 0.713, 0.812], ["C", "2i", 0.1276, 0.1592, 0.2087], ["C", "2i", 0.1433, 0.701, 0.8919], ["C", "2i", 0.2357, 0.6003, 0.4625], ["C", "2i", 0.2655, 0.1644, 0.3057], ["C", "2i", 0.2622, 0.1629, 0.7149], ["C", "2i", 0.2736, 0.5571, 0.8928], ["C", "2i", 0.3698, 0.7402, 0.2273], ["C", "2i", 0.3925, 0.6979, 0.3573], ["C", "2i", 0.4197, 0.2504, 0.6138], ["C", "2i", 0.4647, 0.1712, 0.8674], ["O", "2i", 0.1344, 0.037, 0.1527], ["O", "2i", 0.1815, 0.802, 0.9617]], "relaxed_in": "r²SCAN+rVV10", "starting_structure": "a measured one from the Crystallography Open Database"}, "ground_state": {"method": "r²SCAN+rVV10", "program": "our DFT code", "energy_above_hull_meV_per_atom": 210, "magnetic_order": "none"}, "notes_on_the_results": {"notes": ["The basins leave out 4% of the cell, where the density is under 0.001 electrons per bohr³.", "The remaining notes are on the crystal's structure and ground state.", "Its volume ends 6% smaller than in the measured structure from which it began. The calculation leaves out thermal and zero-point expansion."]}, "run_times": {"this_property": ["Our DFT code, r²SCAN+rVV10 single point with Bader charges (55 atoms, 72 k-points): 36 s on 16 vCPUs (AMD EPYC)."]}}